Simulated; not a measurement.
{"material": "amorphous Ti₅₉Si₄₁ oxide", "family": "optical oxide films and glasses", "design": {"base": "Ti", "second": "Si", "second_percent": 41, "third": null, "third_percent": 0, "fourth": null, "fourth_percent": 0}, "nominal_atomic_percent": {"O": 66.67, "Si": 13.67, "Ti": 19.67}, "method": "One cell of this glass, which learned potentials quenched from the melt and DFT then relaxed. One cell's values scatter about the glass's. Springs kept the hot anions from pairing. So fast a quench leaves more disorder than a real glass has, and the composition may really crystallise or unmix. VASP then calculated the cells in r²SCAN+rVV10 at one k-point, without spin. A cell counts as relaxed if no force is over 0.15 eV/Å. A learned potential proposes how the ions follow a strain or a field, and directions in which it slides are pinned. That can leave one cell's modulus a fifth too high. The moduli are Voigt's averages, an upper bound. Neighbours are counted within 1.32 times the cation's usual distance to its three nearest anions, and their means are over the cations. The mean bond length averages each kind of bond's median. The formation energy is from the elements' crystals and molecules, whose runs had their own cutoff and k-meshes, with no correction. The electrons' responses are plain r²SCAN's. The spectrum is of independent electrons on a finer mesh, with the empty bands raised by HSE06's shift. Tauc's line is fitted where α is 30,000 to 200,000 per cm, and no gap is given where it ends well below the cells' lowest transitions. The index is at 633 nm, from ε∞ in a finite field, with that spectrum's dispersion.", "check_against_measurements": {"summary": "Against measurements on dense films and bulk glasses of oxides and oxynitrides, this method's mean error, and its root-mean-square error in a change, were: density 1% low and 5% (45 cases); Young's modulus 18% low and 21% (29 cases); index 1% high and 3% (34 cases); dielectric constant κ 3% low and 37% (76 cases); Tauc gap 13% low and 23% (31 cases, and 1 with no value). Over amorphous materials of all sorts, they were 1% high and 2% for 50 bond lengths, and 1% high and 13% for 53 coordination numbers. No formation energy or thermal conductivity was compared.", "properties": {"density": {"bar": "met", "least_change_taken_as_resolved": "12%"}, "Young's modulus": {"bar": "missed, with an error in a change of 21% (23% among films), against a bar of 11% and 64% for predicting no change", "least_change_taken_as_resolved": "26%"}, "refractive index": {"bar": "missed, with an error in a change of 4.1% among films, against a bar of 3.5% and 19% for predicting no change", "least_change_taken_as_resolved": "7%"}, "dielectric constant κ": {"bar": "missed, with an error in a change of 37% (45% among films), against a bar of 15% and 90% for predicting no change", "least_change_taken_as_resolved": "57%"}, "Tauc gap": {"bar": "missed, with an error in a change of 23%, against a bar of 9% and 39% for predicting no change", "least_change_taken_as_resolved": "26%"}, "mean bond length": {"bar": "missed, with an error in a change of 2.7% among films, against a bar of 2% and 22% for predicting no change", "least_change_taken_as_resolved": "4%"}, "mean coordination number": {"bar": "missed, with an error in a change of 13% (15% among films), against a bar of 10% and 69% for predicting no change", "least_change_taken_as_resolved": "17%"}}}, "atoms_in_the_cell": {"O": 68, "Si": 14, "Ti": 20}, "density_g_per_cm3": 3.084, "youngs_modulus_gpa": 87.043, "mean_coordination": 4.882, "mean_bond_length_angstrom": 1.824, "formation_energy_ev_per_atom": -3.112, "static_dielectric_constant": 11.98, "refractive_index": 1.947, "tauc_gap_ev": 4.545, "bulk_modulus_gpa": 58.674, "shear_modulus_gpa": 34.741, "electronic_dielectric_constant": 3.63, "hse06_gap_between_levels_at_gamma_ev": 4.469, "failures": [], "structure_from_the_learned_potential": {"cubic_cell_side_angstrom": 10.942, "positions_angstrom": {"O": [[4.743, 1.427, 8.768], [5.767, 6.52, 0.761], [5.186, 6.007, 4.198], [10.579, 5.482, 8.102], [0.468, 3.51, 4.07], [3.82, 0.273, 6.531], [10.206, 5.656, 2.576], [5.952, 8.517, 3.982], [3.675, 7.912, 2.679], [1.213, 9.168, 5.635], [6.642, 5.987, 9.515], [3.595, 5.576, 2.266], [6.184, 10.746, 2.757], [8.327, 5.169, 0.768], [1.542, 4.186, 7.049], [0.599, 7.888, 9.436], [7.562, 1.985, 2.808], [10.411, 5.754, 5.471], [8.593, 10.633, 1.862], [6.744, 7.028, 6.014], [3.903, 10.279, 4.325], [0.046, 10.251, 8.265], [2.283, 3.309, 2.135], [4.102, 7.583, 9.835], [6.362, 3.345, 10.107], [9.315, 10.191, 10.264], [0.942, 0.933, 1.226], [7.258, 4.163, 4.627], [8.808, 0.405, 7.765], [10.768, 5.832, 0.058], [5.59, 9.782, 9.466], [3.598, 10.739, 1.756], [5.693, 0.946, 0.202], [5.942, 1.639, 5.032], [3.312, 2.769, 5.838], [8.099, 2.561, 6.5], [6.555, 10.506, 6.942], [2.383, 5.002, 4.482], [6.831, 8.038, 8.377], [2.089, 1.71, 7.96], [9.616, 8.321, 1.391], [3.554, 3.797, 8.496], [10.052, 8.338, 4.148], [10.369, 1.515, 9.69], [8.232, 0.162, 4.567], [1.331, 7.112, 3.818], [1.901, 5.606, 9.42], [5.921, 3.997, 1.809], [10.264, 3.406, 1.069], [2.303, 1.246, 3.993], [1.56, 3.314, 10.284], [6.146, 4.345, 7.052], [2.047, 7.207, 0.61], [7.711, 6.819, 3.479], [3.914, 2.76, 10.875], [8.356, 5.294, 6.916], [4.971, 8.834, 0.883], [4.663, 8.828, 7.221], [9.92, 7.751, 7.095], [3.463, 7.772, 5.345], [4.38, 2.866, 3.43], [4.494, 6.247, 7.559], [3.786, 5.072, 0.019], [7.461, 8.679, 0.207], [3.027, 10.729, 10.079], [2.447, 9.362, 7.792], [1.138, 9.657, 3.05], [1.774, 6.9, 7.299]], "Si": [[7.494, 4.016, 6.233], [9.811, 0.157, 9.003], [2.695, 3.079, 7.304], [1.036, 6.708, 10.431], [5.288, 2.148, 10.137], [6.404, 7.043, 4.456], [6.022, 9.381, 7.933], [7.677, 0.373, 3.027], [0.727, 8.586, 4.183], [1.227, 5.499, 7.903], [8.756, 9.526, 0.675], [3.013, 3.997, 10.018], [9.889, 4.955, 1.073], [9.731, 6.161, 6.892]], "Ti": [[0.354, 2.244, 0.123], [3.485, 7.584, 8.147], [4.554, 10.465, 0.056], [4.904, 9.468, 2.893], [9.292, 7.342, 2.876], [6.318, 3.09, 3.486], [0.548, 8.646, 7.726], [6.149, 7.843, 10.28], [1.995, 0.188, 2.485], [3.444, 6.524, 3.973], [2.24, 3.13, 3.935], [3.186, 9.418, 5.906], [3.237, 0.391, 8.372], [3.995, 3.881, 1.699], [4.205, 1.223, 4.993], [3.85, 7.017, 0.976], [6.639, 4.934, 0.138], [6.291, 6.107, 7.572], [7.772, 0.762, 6.27], [0.517, 5.324, 4.125]]}}, "structure_relaxed_by_dft": {"cubic_cell_side_angstrom": 10.95, "positions_angstrom": {"O": [[4.74, 1.432, 8.785], [5.758, 6.533, 0.772], [5.193, 5.997, 4.208], [10.589, 5.478, 8.094], [0.469, 3.506, 4.076], [3.802, 0.275, 6.541], [10.234, 5.663, 2.566], [5.969, 8.505, 3.966], [3.678, 7.921, 2.684], [1.219, 9.164, 5.647], [6.635, 6.013, 9.535], [3.592, 5.587, 2.267], [6.182, 10.747, 2.741], [8.327, 5.2, 0.78], [1.557, 4.189, 7.055], [0.613, 7.891, 9.424], [7.552, 1.992, 2.808], [10.419, 5.754, 5.462], [8.597, 10.649, 1.853], [6.749, 7.037, 6.029], [3.941, 10.286, 4.345], [0.086, 10.271, 8.272], [2.291, 3.312, 2.149], [4.107, 7.584, 9.85], [6.354, 3.365, 10.119], [9.33, 10.196, 10.263], [0.946, 0.946, 1.214], [7.249, 4.163, 4.65], [8.831, 0.369, 7.755], [10.765, 5.836, 0.035], [5.569, 9.794, 9.471], [3.602, 10.75, 1.771], [5.699, 0.95, 0.208], [5.95, 1.643, 5.022], [3.318, 2.759, 5.845], [8.085, 2.547, 6.524], [6.536, 10.536, 6.952], [2.394, 4.995, 4.483], [6.834, 8.059, 8.395], [2.1, 1.714, 7.979], [9.617, 8.326, 1.386], [3.568, 3.805, 8.507], [10.062, 8.334, 4.141], [10.372, 1.522, 9.685], [8.225, 0.153, 4.561], [1.346, 7.112, 3.833], [1.906, 5.615, 9.421], [5.913, 4.013, 1.813], [10.265, 3.411, 1.063], [2.323, 1.237, 3.983], [1.565, 3.326, 10.296], [6.145, 4.353, 7.081], [2.036, 7.201, 0.618], [7.729, 6.793, 3.497], [3.918, 2.773, 10.897], [8.362, 5.293, 6.912], [4.957, 8.838, 0.875], [4.666, 8.828, 7.225], [9.941, 7.753, 7.094], [3.476, 7.784, 5.341], [4.391, 2.86, 3.436], [4.494, 6.258, 7.566], [3.789, 5.086, 0.023], [7.455, 8.707, 0.211], [3.019, 10.735, 10.093], [2.459, 9.35, 7.799], [1.157, 9.664, 3.065], [1.779, 6.906, 7.287]], "Si": [[7.49, 4.009, 6.256], [9.838, 0.147, 8.998], [2.71, 3.082, 7.315], [1.032, 6.715, 10.432], [5.29, 2.157, 10.153], [6.415, 7.035, 4.464], [6.018, 9.398, 7.939], [7.674, 0.376, 3.021], [0.73, 8.587, 4.189], [1.231, 5.507, 7.9], [8.766, 9.54, 0.669], [3.015, 4.011, 10.026], [9.894, 4.965, 1.069], [9.737, 6.161, 6.888]], "Ti": [[0.347, 2.249, 0.109], [3.481, 7.587, 8.165], [4.547, 10.482, 0.065], [4.904, 9.467, 2.898], [9.297, 7.341, 2.87], [6.311, 3.096, 3.499], [0.556, 8.655, 7.712], [6.144, 7.867, 10.293], [1.991, 0.196, 2.475], [3.451, 6.527, 3.979], [2.24, 3.129, 3.947], [3.198, 9.424, 5.918], [3.239, 0.386, 8.382], [3.999, 3.893, 1.697], [4.218, 1.217, 4.984], [3.845, 7.028, 0.977], [6.632, 4.953, 0.151], [6.29, 6.118, 7.591], [7.787, 0.745, 6.273], [0.527, 5.322, 4.123]]}}, "run_times": ["melt and quench on the learned potential PET-MAD-S 1.6 (with VASP's single points, to correct its pressure), 6 runs (99 to 102 atoms): 6,493 to 9,279 s each on 4 vCPUs (AMD EPYC).", "r²SCAN+rVV10 relaxation in VASP, 6 runs (99 to 102 atoms): 266 to 2,170 s each on 16 vCPUs (AMD EPYC, Intel Xeon).", "r²SCAN response to a field in VASP, 4 runs (102 atoms): 2,066 to 2,702 s each on 16 vCPUs (AMD EPYC).", "r²SCAN response to a field in VASP (again, by damped steps, as the Born charges had missed their sum rule), 3 runs (102 atoms): 1,413 to 3,300 s each on 16 vCPUs (AMD EPYC, Intel Xeon).", "r²SCAN+rVV10 force constants in VASP, 4 runs (102 atoms): 668 to 1,151 s each on 16 vCPUs (AMD EPYC, Intel Xeon).", "r²SCAN+rVV10 elastic constants in VASP, 6 runs (99 to 102 atoms): 997 to 2,091 s each on 16 vCPUs (AMD EPYC, Intel Xeon).", "HSE06 levels in VASP, 4 runs (102 atoms): 197 to 332 s each on 16 vCPUs (AMD EPYC, Intel Xeon).", "r²SCAN optical spectrum in VASP, 4 runs (102 atoms): 674 to 957 s each on 16 vCPUs (AMD EPYC)."]}